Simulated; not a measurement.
{"formula": "ZrSe3", "space_group": "P2_1/m", "property": "shifts of the vibrations at Γ with pressure", "method": {"name": "harmonic modes at Γ, from force constants by displacements in r²SCAN+rVV10, in cells with 2% less and more volume, with the shape and atoms relaxed", "program": "The DFT code, with our own scripts for the modes and their slopes", "known_error": "In our tests on 14 insulators without moments, half of 62 measured slopes, all under 10 cm⁻¹ per GPa, were met within 0.4, and nine in ten within 1.1."}, "notes": ["A Grüneisen parameter is −d ln ν/d ln V, and a slope is that times the frequency over the bulk modulus, both at zero pressure and 0 K.", "Under 50 cm⁻¹ neither a Grüneisen parameter nor a slope counts as a value, since a small error in the forces can change them much.", "In our tests, two codes' Grüneisen parameters differed by up to 0.15 for lines above 170 cm⁻¹, and mostly by up to 0.4 for those from 90 to 150, and none under 90 was compared. For a line near 90 cm⁻¹ that pressure softens fast, they were −5.9 and −4.4.", "Polar modes are taken at their transverse frequencies.", "The cell's angles change too, so the axes' changes needn't add up to the volume's."], "caution": "The crystal's structure or ground state is in some doubt; see the notes after the results.", "structure": {"cell": {"a": 5.438, "b": 3.762, "c": 9.494, "beta": 97.56}, "sites": [["Zr", "2e", 0.2144, 0.25, 0.3435], ["Se", "2e", 0.0446, 0.25, 0.8267], ["Se", "2e", 0.6141, 0.25, 0.8326], ["Se", "2e", 0.737, 0.25, 0.4456]], "relaxed_in": "r²SCAN+rVV10", "starting_structure": "a measured one from the Crystallography Open Database"}, "values": {"highest_mode_slope_cm-1_per_GPa": -1.3, "highest_mode_gruneisen_parameter": -0.14, "least_gruneisen_parameter_of_modes_from_50_cm-1": -0.15, "modes": [{"frequency_cm-1": 48, "symmetry": "Ag", "allowed_in": "Raman", "gruneisen_parameter": null, "slope_cm-1_per_GPa": null, "kinetic_energy_and_motion": "Se 96%; shifts Se₂ groups"}, {"frequency_cm-1": 56, "symmetry": "Bu", "allowed_in": "infrared", "gruneisen_parameter": 2.0, "slope_cm-1_per_GPa": 3.2, "kinetic_energy_and_motion": "Se 93%; turns Se₂ groups"}, {"frequency_cm-1": 68, "symmetry": "Au", "allowed_in": "infrared", "gruneisen_parameter": 1.4, "slope_cm-1_per_GPa": 2.7, "kinetic_energy_and_motion": "Se 100%; turns Se₂ groups"}, {"frequency_cm-1": 70, "symmetry": "Bg", "allowed_in": "Raman", "gruneisen_parameter": 1.3, "slope_cm-1_per_GPa": 2.6, "kinetic_energy_and_motion": "Se 80%, Zr 20%; shifts Se₂ groups"}, {"frequency_cm-1": 72, "symmetry": "Bg", "allowed_in": "Raman", "gruneisen_parameter": 1.4, "slope_cm-1_per_GPa": 2.8, "kinetic_energy_and_motion": "Se 95%; turns Se₂ groups"}, {"frequency_cm-1": 76, "symmetry": "Ag", "allowed_in": "Raman", "gruneisen_parameter": 1.6, "slope_cm-1_per_GPa": 3.5, "kinetic_energy_and_motion": "Se 65%, Zr 35%"}, {"frequency_cm-1": 107, "symmetry": "Ag", "allowed_in": "Raman", "gruneisen_parameter": 1.9, "slope_cm-1_per_GPa": 6.0, "kinetic_energy_and_motion": "Se 80%, Zr 20%; shifts Se₂ groups"}, {"frequency_cm-1": 128, "symmetry": "Au", "allowed_in": "infrared", "gruneisen_parameter": 0.4, "slope_cm-1_per_GPa": 1.6, "kinetic_energy_and_motion": "Se 100%"}, {"frequency_cm-1": 135, "symmetry": "Bg", "allowed_in": "Raman", "gruneisen_parameter": 0.3, "slope_cm-1_per_GPa": 1.1, "kinetic_energy_and_motion": "Se 100%"}, {"frequency_cm-1": 136, "symmetry": "Bu", "allowed_in": "infrared", "gruneisen_parameter": 1.1, "slope_cm-1_per_GPa": 4.5, "kinetic_energy_and_motion": "Se 100%"}, {"frequency_cm-1": 173, "symmetry": "Bu", "allowed_in": "infrared", "gruneisen_parameter": 0.3, "slope_cm-1_per_GPa": 1.5, "kinetic_energy_and_motion": "Se 91%"}, {"frequency_cm-1": 176, "symmetry": "Ag", "allowed_in": "Raman", "gruneisen_parameter": 0.36, "slope_cm-1_per_GPa": 1.9, "kinetic_energy_and_motion": "Se 90%"}, {"frequency_cm-1": 178, "symmetry": "Ag", "allowed_in": "Raman", "gruneisen_parameter": 0.53, "slope_cm-1_per_GPa": 2.7, "kinetic_energy_and_motion": "Se 91%"}, {"frequency_cm-1": 185, "symmetry": "Bg", "allowed_in": "Raman", "gruneisen_parameter": 0.8, "slope_cm-1_per_GPa": 4.3, "kinetic_energy_and_motion": "Zr 75%, Se 25%; stretches Zr–Se"}, {"frequency_cm-1": 189, "symmetry": "Au", "allowed_in": "infrared", "gruneisen_parameter": 0.69, "slope_cm-1_per_GPa": 3.8, "kinetic_energy_and_motion": "Zr 72%, Se 28%; stretches Zr–Se"}, {"frequency_cm-1": 211, "symmetry": "Ag", "allowed_in": "Raman", "gruneisen_parameter": 1.22, "slope_cm-1_per_GPa": 7.5, "kinetic_energy_and_motion": "Zr 51%, Se 49%; stretches Zr–Se"}, {"frequency_cm-1": 222, "symmetry": "Bu", "allowed_in": "infrared", "gruneisen_parameter": 0.93, "slope_cm-1_per_GPa": 6.0, "kinetic_energy_and_motion": "Zr 65%, Se 35%; stretches Zr–Se"}, {"frequency_cm-1": 228, "symmetry": "Ag", "allowed_in": "Raman", "gruneisen_parameter": 0.18, "slope_cm-1_per_GPa": 1.2, "kinetic_energy_and_motion": "Zr 58%, Se 42%; stretches Zr–Se"}, {"frequency_cm-1": 250, "symmetry": "Bu", "allowed_in": "infrared", "gruneisen_parameter": 0.15, "slope_cm-1_per_GPa": 1.1, "kinetic_energy_and_motion": "Se 51%, Zr 49%; stretches Zr–Se"}, {"frequency_cm-1": 299, "symmetry": "Bu", "allowed_in": "infrared", "gruneisen_parameter": -0.15, "slope_cm-1_per_GPa": -1.3, "kinetic_energy_and_motion": "Se 86%; stretches Se–Se"}, {"frequency_cm-1": 302, "symmetry": "Ag", "allowed_in": "Raman", "gruneisen_parameter": -0.14, "slope_cm-1_per_GPa": -1.3, "kinetic_energy_and_motion": "Se 87%; stretches Se–Se"}], "bulk_modulus_GPa": 34, "percent_change_of_axes_for_1_percent_of_volume": {"a": 0.26, "b": 0.15, "c": 0.6}}, "measured": ["The measured highest Raman-active phonon that isn't an LO mode is 302 cm⁻¹, at 300 K, by Raman scattering (Xu et al., Micromachines, 2022).", "A measured frequency includes anharmonicity, which a harmonic one leaves out, and a mode that the measurement doesn't see can lie higher."], "ground_state": {"method": "r²SCAN+rVV10", "program": "dft", "energy_above_hull_meV_per_atom": 0, "magnetic_order": "none"}, "notes_on_the_results": {"notes": ["A separate calculation of its harmonic spectrum, by frozen waves, found no imaginary mode at its own wavevectors.", "The remaining notes are on the crystal's structure and ground state.", "At its size, the gap in r²SCAN+rVV10 is typically 20 to 40% too narrow, by our tests, and can be under half the real one."]}, "run_times": {"this_property": ["r²SCAN+rVV10 relaxation in a fixed cell, 9 runs (8 atoms, 210 k-points): from 7 s (1 step) to 21 s (5 steps) on 16 vCPUs (AMD EPYC), summing to 2.1 min.", "r²SCAN+rVV10 finite-difference Γ-point phonons with their ground state, 4 runs (8 atoms): from 54 s (120 k-points) to 3.2 min (448 k-points) on 16 vCPUs (AMD EPYC), summing to 10 min.", "Together these used 3.3 vCPU-hours."]}}